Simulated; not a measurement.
{"formula": "SrCaB5O9Cl·H2O", "space_group": "P1", "property": "dielectric response", "method": {"name": "r²SCAN perturbation theory, at 0 K", "program": "dft"}, "notes": ["Harmonic stretches of bonds to H lie several per cent above the real ones.", "Any group that turns in the real crystal, and would add to the static permittivity, is held here in one orientation.", "The indices and the reflectance, at normal incidence, hold well below the gap and above the vibrations, and the polarisability is by Clausius and Mossotti's relation. A single permittivity is a mean over directions, and the single index and the reflectance follow from the mean electronic permittivity. The principal indices are listed lowest first, and the birefringence is their spread.", "Tensors have x along a and y in the plane of a and b, and a Born tensor is that of the atom at its site's listed position, with a row for each direction of the field. An element's sites are numbered in the structure's order.", "The listed frequencies are harmonic, at Γ and transverse, with each degenerate set given once. Stability away from Γ wasn't calculated.", "The static permittivity is for a cell that keeps its shape, so it leaves out any part from a piezoelectric strain.", "The remaining notes are on the crystal's structure and ground state.", "The gap in r²SCAN is typically 20 to 30% too narrow, by our tests."], "values": {"static_permittivity": 10.6, "electronic_permittivity": 2.76, "ionic_permittivity": 7.81, "refractive_index": 1.66, "principal_refractive_indices": [1.651, 1.654, 1.682], "birefringence": 0.031, "reflectance_below_the_gap": 0.062, "electronic_polarisability_Å3_per_formula_unit": 18.4, "static_permittivity_tensor": [[7.9, -1.75, 0.23], [-1.75, 16.7, -0.19], [0.23, -0.19, 7.09]], "electronic_permittivity_tensor": [[2.82, -0.03, -0.01], [-0.03, 2.74, 0], [-0.01, 0, 2.73]], "born_charges_e": [{"site": "Sr", "mean": 2.55, "tensor": [[2.81, 0.01, -0.07], [-0.03, 2.26, 0.05], [-0.06, 0.08, 2.59]]}, {"site": "Ca", "mean": 2.45, "tensor": [[2.55, 0.01, -0.11], [-0.02, 2.5, -0.04], [-0.05, 0.01, 2.28]]}, {"site": "H1", "mean": 0.58, "tensor": [[0.94, -0.04, -0.09], [0.02, 0.4, 0.01], [-0.14, 0.02, 0.39]]}, {"site": "H2", "mean": 0.61, "tensor": [[0.4, -0.15, 0.1], [-0.12, 0.92, -0.26], [0.09, -0.28, 0.51]]}, {"site": "B1", "mean": 2.14, "tensor": [[2.51, -0.14, 0.15], [-0.23, 2.83, 0.25], [0.21, 0.33, 1.09]]}, {"site": "B2", "mean": 2.55, "tensor": [[2.47, 0.3, -0.04], [0.14, 2.46, -0.03], [0.22, -0.04, 2.73]]}, {"site": "B3", "mean": 2.18, "tensor": [[2.39, -0.43, -0.06], [-0.53, 1.3, 0.11], [-0.19, 0.01, 2.85]]}, {"site": "B4", "mean": 2.38, "tensor": [[2.38, -0.17, 0.34], [-0.14, 2.29, -0.12], [0.15, -0.11, 2.45]]}, {"site": "B5", "mean": 2.51, "tensor": [[2.63, -0.15, -0.17], [0.21, 2.52, 0.14], [-0.12, 0.08, 2.38]]}, {"site": "O1", "mean": -1.7, "tensor": [[-1.66, -0.24, 0.01], [-0.22, -2.35, -0.3], [-0.08, -0.38, -1.08]]}, {"site": "O2", "mean": -1.78, "tensor": [[-2.28, -0.15, 0.44], [-0.24, -1.53, 0.29], [0.4, 0.25, -1.54]]}, {"site": "O3", "mean": -1.77, "tensor": [[-1.43, -0.06, -0.17], [-0.03, -1.01, -0.2], [-0.08, -0.06, -2.87]]}, {"site": "O4", "mean": -1.67, "tensor": [[-2.1, 0.39, -0.16], [0.42, -1.96, 0.04], [-0.2, 0.13, -0.95]]}, {"site": "O5", "mean": -1.72, "tensor": [[-1.65, 0.12, -0.24], [0.13, -1.09, 0.37], [-0.18, 0.31, -2.42]]}, {"site": "O6", "mean": -1.77, "tensor": [[-2.26, -0.13, -0.21], [-0.08, -1.49, -0.13], [-0.31, -0.14, -1.56]]}, {"site": "O7", "mean": -1.76, "tensor": [[-1.92, 0.3, 0.27], [0.3, -1.34, -0.2], [0.35, -0.07, -2.01]]}, {"site": "O8", "mean": -1.73, "tensor": [[-2.02, 0.42, -0.05], [0.42, -1.66, 0.2], [-0.04, 0.21, -1.52]]}, {"site": "O9", "mean": -1.18, "tensor": [[-1.21, 0.1, -0.01], [0.03, -1.22, 0.08], [0, 0.03, -1.1]]}, {"site": "O10", "mean": -1.73, "tensor": [[-1.43, -0.05, -0.05], [-0.12, -2.7, -0.34], [-0.05, -0.44, -1.05]]}, {"site": "Cl", "mean": -1.15, "tensor": [[-1.12, 0.06, 0.1], [0.09, -1.15, 0.06], [0.1, 0.06, -1.17]]}], "infrared_active_frequencies_cm-1": [47, 69, 115, 122, 124, 145, 152, 161, 168, 184, 204, 214, 222, 241, 252, 287, 334, 337, 357, 373, 427, 446, 460, 484, 525, 543, 571, 603, 617, 638, 651, 665, 681, 708, 727, 750, 781, 814, 819, 849, 865, 907, 917, 938, 976, 1004, 1099, 1111, 1140, 1163, 1318, 1352, 1412, 1442, 1645, 3437, 3490], "permittivity_that_each_adds": [3.47, 0.33, 0.17, 0.71, 0.13, 0.12, 0.32, 0.27, 0.06, 0.02, 0.57, 0.1, 0.13, 0.06, 0.0, 0.09, 0.0, 0.0, 0.01, 0.01, 0.0, 0.0, 0.01, 0.01, 0.01, 0.02, 0.01, 0.0, 0.03, 0.02, 0.0, 0.02, 0.04, 0.02, 0.02, 0.04, 0.03, 0.05, 0.02, 0.01, 0.08, 0.04, 0.13, 0.07, 0.2, 0.13, 0.0, 0.01, 0.03, 0.0, 0.07, 0.04, 0.03, 0.02, 0.01, 0.01, 0.01], "other_optical_frequencies_cm-1": [], "highest_polar_longitudinal_frequency_cm-1": 3503}, "structure": {"cell": {"a": 6.384, "b": 6.463, "c": 6.602, "alpha": 76.87, "beta": 61.28, "gamma": 60.75}, "sites": [["Sr", "1a", -0.0085, 0.0192, -0.0017], ["Ca", "1a", 0.6705, 0.5347, 0.4598], ["H", "1a", 0.1168, 0.4171, 1.0094], ["H", "1a", 0.8805, 0.5882, -0.0495], ["B", "1a", 0.1889, 0.4231, 0.4506], ["B", "1a", 0.3235, 0.0135, 0.3416], ["B", "1a", 0.5355, 0.9667, 0.89], ["B", "1a", 0.569, 0.0933, 0.4929], ["B", "1a", 0.9751, 0.8628, 0.5511], ["O", "1a", 0.1272, 0.2626, 0.4169], ["O", "1a", 0.2232, 0.853, 0.5085], ["O", "1a", 0.3546, 0.9812, 0.1133], ["O", "1a", 0.4194, 0.3521, 0.4667], ["O", "1a", 0.4331, 0.0264, 0.7319], ["O", "1a", 0.5803, 0.9601, 0.3308], ["O", "1a", 0.8051, 0.8834, 0.8151], ["O", "1a", 0.829, 0.062, 0.4409], ["O", "1a", 0.9358, 0.4496, 0.0447], ["O", "1a", 0.9959, 0.6497, 0.4811], ["Cl", "1a", 0.4663, 0.4813, 0.9254]], "relaxed_in": "r²SCAN", "starting_structure": "a measured one from the Crystallography Open Database"}, "ground_state": {"method": "r²SCAN", "program": "dft", "energy_above_hull_meV_per_atom": 0, "magnetic_order": "none"}, "notes_on_the_results": {"notes": ["Of the 7.81 that the ions add to the mean permittivity, 3.47 comes from the vibration at 47 cm⁻¹ (kinetic energy 63% Sr, 16% Cl and 15% O) and 0.71 from that at 122 cm⁻¹ (33% O, 32% Sr, 16% Cl and 13% Ca). The polar vibrations' mean frequency, weighted by what each adds and taken over inverse squares, is 67 cm⁻¹.", "The lowest optical vibration's kinetic energy is 63% Sr, 16% Cl and 15% O, and the highest one's 94% H."], "on_the_method": {"known_error": "In our tests against measurements, in r²SCAN, electronic permittivities of main-group and closed-shell compounds were typically 4% too high (65 crystals), and static ones under 20 were 4% off (85, mostly measured at room temperature), but no tested crystal was molecular or hydrogen-bonded."}}, "run_times": {"this_property": ["r²SCAN DFPT Γ-point phonons, permittivity and Born charges with their ground state (20 atoms, 4×4×4 k-mesh, further k-points of its own for the field's response): 64 s on 16 vCPUs (Intel Xeon)."]}}